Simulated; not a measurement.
{"formula": "CaAu3Sn2", "space_group": "C2/m", "property": "plasma frequency and Fermi velocity", "method": {"name": "r²SCAN", "program": "The DFT code and BoltzTraP2 26.3.1", "known_error": "In our tests on 28 metals, its plasma frequencies missed the measured ones by 13% in the median and were mostly too high, most of all in the magnets Fe and FeSn, at 1.7 and 2.6 times the measured."}, "notes": ["BoltzTraP2 interpolated the bands from 1675 irreducible k-points. The sums over the Fermi surface are at 300 K, without spin–orbit coupling. The plasma frequency is Drude's, unscreened. All electrons are taken to have one mean free path λ, which isn't calculated. Correlations that make electrons heavier are left out."], "structure": {"cell": {"a": 17.119, "b": 4.679, "c": 6.871, "beta": 105.42}, "sites": [["Ca", "4i", 0.1208, 0, 0.1637], ["Au", "4i", 0.0674, 0, 0.6842], ["Au", "4i", 0.3083, 0, 0.0699], ["Au", "4i", 0.3627, 0, 0.5032], ["Sn", "4i", 0.2299, 0, 0.675], ["Sn", "4i", 0.4874, 0, 0.2094]], "relaxed_in": "r²SCAN", "starting_structure": "a calculated one from the Alexandria database"}, "values": {"plasma_frequency_eV": 4.41, "rms_fermi_velocity_1e5_m_per_s": 7.34, "resistivity_times_mean_free_path_1e-16_ohm_m2": 19.7, "lowest_plasma_frequency_eV": 3.6, "highest_plasma_frequency_eV": 4.88, "resistivity_times_mean_free_path_along_best_axis_1e-16_ohm_m2": 16.5, "resistivity_times_mean_free_path_along_worst_axis_1e-16_ohm_m2": 26.7}, "ground_state": {"method": "r²SCAN", "program": "dft", "energy_above_hull_meV_per_atom": 24, "magnetic_order": "none"}, "notes_on_the_results": {"notes": ["The plasma frequency is 4.88 eV along b, 4.66 at 3° from [10−1] and 3.60 at 22° from the normal to the ab plane, with a root mean square of 4.41. On their own k-mesh, these sums have 0.31 states per eV and atom at the Fermi level.", "The resistivity times λ is 16.5 × 10⁻¹⁶ Ω m² along b, 18.4 at 7° from [10−1] and 26.7 at 26° from the normal to the ab plane, with a harmonic mean of 19.7."]}, "run_times": {"this_property": ["r²SCAN single point with band energies, 8 runs (12 atoms, 200 k-points): from 17 s (bands at 88 k-points) to 44 s (bands at 837 k-points) on 16 vCPUs (AMD EPYC), summing to 4.4 min.", "BoltzTraP2, band interpolation and Boltzmann transport, 4 runs (12 atoms, 5 bands): from 6 s (88 irreducible k-points) to 19 s (1,675 irreducible k-points) on 4 vCPUs (AMD EPYC), summing to 40 s.", "Together these used 74 vCPU-minutes."]}}